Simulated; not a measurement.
{"formula": "RbTbSe2", "space_group": "R-3m", "property": "the gap and the moments in a hybrid functional", "method": {"name": "a hybrid functional, starting from the crystal as relaxed in r²SCAN+rVV10", "program": "dft", "settings": {"hybrid": "r2SCAN0"}, "run_in": "r²SCAN0", "as_run": ["The DFT code calculated the crystal as relaxed in r²SCAN+rVV10, with no atom moved, in r²SCAN0, which has 25% exact exchange at every range, with the rest of exchange and correlation from r²SCAN."], "in_general": "Bands and any moments are made self-consistent in the hybrid from the ground state's magnetic order, with atoms held and without spin–orbit coupling. The less a crystal screens, the more exact exchange it needs. In our tests against 125 nonmagnetic solids' measured gaps, HSE06 was mostly nearer where PBE0 gave under 5 eV, which averaged 0.5 too wide. PBE0 was nearer above. Beyond 6.5 eV both fell short. The DFT code gives the levels and the moments, and our own scripts find the band edges among them.", "caveats": ["The 4f electrons of Tb are held in the core, so these bands lack their levels, some of which may really lie inside a gap.", "Our PAW files hold the 4f electrons of Tb in the core, as those of a trivalent ion, so its 4f moments and levels are left out unless a method treats that shell by name."]}, "notes": ["The DFT code calculated the crystal as relaxed in r²SCAN+rVV10, with no atom moved, in r²SCAN0, which has 25% exact exchange at every range, with the rest of exchange and correlation from r²SCAN.", "The 4f electrons of Tb are held in the core, so these bands lack their levels, some of which may really lie inside a gap."], "structure": {"cell": {"a": 4.207, "c": 23.691}, "sites": [["Rb", "3a", 0, 0, 0], ["Tb", "3b", 0, 0, 0.5], ["Se", "6c", 0, 0, 0.2327]], "relaxed_in": "r²SCAN+rVV10", "starting_structure": "a measured one from the Crystallography Open Database"}, "values": {"band_gap_by_r²SCAN0_in_eV": 3.61}, "notes_on_the_results": {"notes": ["Band gap (r²SCAN0): 3.61 eV, indirect, from Γ to the zone-boundary point k = (0, 0.5, 1). The least direct gap is 4.45 eV, at the zone-boundary point k = (0, 0.5, 1). r²SCAN+rVV10's own gap is 2.21 eV, and its least direct gap is 2.95 eV. Here k is in the reciprocal axes of the conventional cell."]}, "run_times": {"this_calculation": ["r²SCAN0 single point with band energies (4 atoms, 100 k-points, bands at 2 k-points): 32 s on 16 vCPUs (Intel Xeon)."]}}